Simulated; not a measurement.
{"formula": "CoTa2Se6", "space_group": "P-1", "property": "magnetic moments under pressure", "method": {"name": "r²SCAN+rVV10, from cells of slightly less and more volume with the shape and atoms relaxed, at 0 K", "program": "dft", "known_error": "In our tests of r²SCAN on three strongly magnetic metals, the net moment's fall with pressure was within 12% of the measured one in two of them, but three times too small in YFe₂, and in 29 crystals whose d ln m/d ln V was 1 or more, another meta-GGA found no magnetic order in half, and typically differed by a factor of two in the rest."}, "notes": ["Its molecules, chains or layers are only weakly bound to one another, so the modulus, and any slope per GPa, is rough.", "The values leave out spin–orbit coupling.", "The remaining notes are on the crystal's structure and ground state.", "Without a U, r²SCAN+rVV10 can turn an insulating sulfide or selenide with moments into a metal, as r²SCAN did GaV₄S₈ in our tests, though most such metals had no gap in HSE06 either.", "r²SCAN+rVV10 can give a metal moments that are too large, or that the real one lacks, and can choose the wrong order."], "caution": "The crystal's structure or ground state is in some doubt; see the notes after the results.", "structure": {"cell": {"a": 3.38, "b": 6.536, "c": 9.415, "alpha": 79.57, "beta": 81.47, "gamma": 76.4}, "sites": [["Co", "1a", 0, 0, 0], ["Ta", "2i", 0.3043, 0.0681, 0.2882], ["Se", "2i", 0.0354, 0.2187, 0.7733], ["Se", "2i", 0.2243, 0.7031, 0.8814], ["Se", "2i", 0.3343, 0.7803, 0.5376]], "relaxed_in": "r²SCAN+rVV10", "starting_structure": "a calculated one from the Alexandria database"}, "values": {"log_moment_slope_with_log_volume": -0.01, "hydrostatic_bulk_modulus_GPa": 30.5}, "ground_state": {"method": "r²SCAN+rVV10", "program": "dft", "energy_above_hull_meV_per_atom": 58, "magnetic_order": "ferromagnetic", "kind_of_order_is_decided_in_this_method": false}, "notes_on_the_results": {"notes": ["With 2% less and more volume (steps of 0.02 in ln V), and the shape and atoms relaxed, in the same magnetic order, the pressure changes by +0.68 and −0.54 GPa, which is a bulk modulus of 30.5 GPa. Each 1% of volume changes a by 0.13%, b by 0.67% and c by 0.06%, and the angles too.", "The integral of the spin density's size, which is 0.20 μB per atom, changes by −0.03% when squeezed and by −0.08% when stretched, so d ln m/d ln V is −0.01. The net moment changes by −0.005 and +0.005 μB per formula unit.", "The remaining notes are on the crystal's structure and ground state.", "The crystal's relaxation began in space group C2/m with 9 atoms in the primitive cell, and didn't keep that symmetry.", "The magnetic order is undecided, since an order that lay near or below parallel spins in rougher runs has no final run on this structure."]}, "run_times": {"this_property": ["r²SCAN+rVV10 relaxation in a fixed cell, 11 runs (36 atoms, 140 k-points, spin-polarised): from 4.5 min (3 steps) to 30 min (6 steps) on 16 vCPUs, summing to 2.9 h."]}}